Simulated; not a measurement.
{"formula": "BaMnSe2", "space_group": "P2_1/c", "property": "magnetic ordering temperature, exchange couplings and magnons", "method": {"name": "r²SCAN linear response, with a classical Monte Carlo", "program": "The DFT code and UppASD 6.0.2", "known_error": "On insulators it came within a fifth of the measured ordering temperature for 10 of 16 in our first test, but within a quarter for only 3 of 11 in a second, where it gave 0.5 to 5 times the measured one."}, "notes": ["These values belong to the calculated collinear order, which may well not be the real one, and another order would have others.", "The spins are turned slightly, with all the electrons free to relax, and the energy is mapped on E = −Σ J e·e over pairs of unit vectors, so a positive J favours parallel spins.", "The response is on a k-mesh of 40 points, with 172 empty bands and a smearing of 0.05 eV.", "The Curie–Weiss temperature is much rougher than an ordering temperature, and can have the wrong sign where couplings compete.", "A coupling's neighbours are the number of such pairs that an atom of its first site has, on average.", "With the same couplings, quantum spins S would have mean-field and Curie–Weiss temperatures (S + 1)/S times as large as these classical ones.", "For Cr, Mn, Fe and Ni, r²SCAN's couplings are about 1.1 to 1.7 times too strong (judging by Alaei et al., arXiv:2504.15764). Classical spins order too low, which partly hides that in the temperature.", "The remaining notes are on the crystal's structure and ground state.", "Without a U, the gap in r²SCAN+rVV10 of a compound with moments on an open d shell can be several times too narrow.", "r²SCAN+rVV10 can choose the wrong magnetic order, or give one to a crystal that really has none."], "caution": "Some of these results are doubtful; see the notes after them.", "values": {"neel_temperature_K": 119, "mean_field_temperature_K": 306, "curie_weiss_temperature_K": -354, "model_keeps_the_order": true, "magnon_bandwidth_meV": 33, "fastest_magnon_speed_km_per_s": 16, "mean_spins_with_what_they_induce_μB": {"Mn": 4.86}, "chief_couplings": [{"pair": "Mn–Mn", "distance_Å": 3.98, "neighbours": 2, "spins": "opposed", "J_meV": -18.7}, {"pair": "Mn–Mn", "distance_Å": 4.8, "neighbours": 1, "spins": "parallel", "J_meV": -0.6}, {"pair": "Mn–Mn", "distance_Å": 4.83, "neighbours": 2, "spins": "opposed", "J_meV": -23.3}, {"pair": "Mn–Mn", "distance_Å": 7.56, "neighbours": 2, "spins": "parallel", "J_meV": -1.3}, {"pair": "Mn–Mn", "distance_Å": 8.02, "neighbours": 2, "spins": "opposed", "J_meV": -0.39}]}, "structure": {"cell": {"a": 7.527, "b": 8.22, "c": 7.559, "beta": 98.24}, "sites": [["Ba", "4e", 0.1866, 0.0783, 0.3025], ["Mn", "4e", 0.338, 0.674, 0.2777], ["Se", "4e", 0.125, 0.7287, 0.5037], ["Se", "4e", 0.4177, 0.1122, 0.7152]], "relaxed_in": "r²SCAN+rVV10", "starting_structure": "a calculated one from the Alexandria database"}, "ground_state": {"method": "r²SCAN+rVV10", "program": "dft", "energy_above_hull_meV_per_atom": 41, "magnetic_order": "antiferromagnetic"}, "notes_on_the_results": {"notes": ["In this calculation it is an insulator.", "All of one atom's couplings add up to: Mn +79.1 meV. In such a sum each counts as positive where it favours this order. The model fades them out between 7 and 14 Å, and each sum is of the faded ones, though the chief couplings are given whole. In the model, parallel spins lie 85 meV per spin above this order, with the structure held.", "Cooled in UppASD, the model ends in another collinear order, 0.06 meV per spin below this order. That gain is only 0.1% of the cooled state's energy. In that state the Mn–Mn pairs at 7.53 Å that are parallel in this order have a mean cosine of −1.00, and the Mn–Mn pairs at 8.02 Å that are opposed in this order have a mean cosine of +1.00. It differs only in how its layers are stacked, so it counts as the same.", "In one direction its order has next to no stiffness, since its layers or chains are hardly coupled or since couplings cancel, and a lone layer or chain of such spins never quite orders. So the Monte Carlo's figure is only an estimate: the temperature at which the order spreads across the finite sample that was simulated, or across one of its layers. Whether and where the real crystal orders would depend on its anisotropy and on quantum fluctuations, which are left out.", "The magnons are from linear spin-wave theory without anisotropy. The long waves' speed in the slowest direction couldn't be settled."]}, "run_times": {"this_property": ["r²SCAN single point (16 atoms, 36 k-points, spin-polarised, light settings): 12 s on 16 vCPUs (AMD EPYC).", "r²SCAN single point with exchange couplings (16 atoms, 40 k-points, spin-polarised): 5.7 min on 16 vCPUs (AMD EPYC).", "UppASD, classical Heisenberg Monte Carlo temperature scan with the model's ground state and spin waves (4 spins and 192 couplings per cell, supercells of some thousands of spins): 2.5 min on 16 vCPUs (AMD EPYC).", "Together these used 2.2 vCPU-hours."]}}